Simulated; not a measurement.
{"formula": "Ta4GaC3", "space_group": "P6_3/mmc", "property": "relaxed structure and formation energy", "method": {"name": "r²SCAN", "program": "dft", "known_error": "On alloys and other crystals with few anions or none in our tests, it missed measured formation enthalpies by 0.05 eV per atom and volumes by 1.5% on average. Its competing phases and elements may have used any of our builds. Put on one zero, their energies agreed within 0.13 meV per atom in nine of ten, but about one magnetic run in fifty ended in another state."}, "notes": ["A learned potential took the relaxation's first steps, and DFT finished it. No distortion of lower symmetry was looked for, except any that an order of spins or orbitals brings, so the crystal may be unstable against one.", "The values with spin–orbit coupling rest on a further run, with no atom moved. All the others leave it out.", "The hull is built from a list of measured and predicted phases of these elements, in the same method. Most of those were relaxed by a learned potential and then loosely by DFT, which in a few left the potential's cell as it was.", "In our tests the cohesive energies of 22 transition metals missed by 0.4 eV per atom on average, and a compound carries its elements' errors in proportion.", "The states at the Fermi level are averaged over about 0.1 eV.", "A label such as Ta1 counts that element's sites, in the structure's order.", "The formation energy is relative to bcc Ta, α-Ga and graphite.", "Our list of phases has no other structure of this formula, so none was compared."], "values": {"formation_energy_eV_per_atom": -0.66, "energy_above_hull_meV_per_atom": 0, "cohesive_energy_eV_per_atom": 7.85, "band_gap_eV": 0.0, "states_at_fermi_level_per_eV_per_atom": 0.3, "unenhanced_sommerfeld_coefficient_mJ_per_K2_per_mol_of_atoms": 0.71, "density_g_per_cm3": 13.58, "volume_Å3_per_atom": 12.68, "magnetic_order": "none", "formation_energy_with_spin_orbit_eV_per_atom": -0.656, "band_gap_with_spin_orbit_eV": 0.0, "states_at_fermi_level_with_spin_orbit_per_eV_per_atom": 0.3, "dimensions_of_bonding": 3, "is_polar": false, "nearest_neighbours_Å": {"Ta–C": 2.17, "Ta–Ga": 2.82}, "neighbours": {"Ta1": "3 C at 2.17 Å, 3 Ga at 2.82 Å and 9 Ta (3 at 3.05 and 6 at 3.14 Å)", "Ta2": "6 C (3 at 2.21 and 3 at 2.25 Å) and 12 Ta (3 at 3.05, 6 at 3.14 and 3 at 3.23 Å) [TaC₆ octahedron]", "Ga": "6 Ta at 2.82 Å and 6 Ga at 3.14 Å [anticuboctahedron]", "C1": "6 Ta at 2.25 Å", "C2": "6 Ta (3 at 2.17 and 3 at 2.21 Å)"}, "lowest_mixture_of_other_formulas": [{"formula": "Ta3GaC2", "space_group": "P6_3/mmc", "share_of_atoms": 0.75, "formation_energy_eV_per_atom": -0.64, "structure_is_by_analogy": true}, {"formula": "TaC", "space_group": "Fm-3m", "share_of_atoms": 0.25, "formation_energy_eV_per_atom": -0.688, "structure_is_from": "the Materials Project"}], "energy_above_that_mixture_meV_per_atom": -8}, "structure": {"cell": {"a": 3.137, "c": 23.811}, "sites": [["Ta", "4e", 0, 0, 0.159], ["Ta", "4f", "1/3", "2/3", 0.0561], ["Ga", "2c", "1/3", "2/3", 0.25], ["C", "2a", 0, 0, 0], ["C", "4f", "1/3", "2/3", 0.6092]], "relaxed_in": "r²SCAN", "before_relaxation": {"source": "a calculated one, made by putting other elements into a structure from the Materials Project or the Crystallography Open Database and relaxing it with the learned potential PET-OMat", "space_group": "P6_3/mmc", "cell": {"a": 3.154, "c": 23.914}, "sites": [["Ta", "4e", 0, 0, 0.1588], ["Ta", "4f", "1/3", "2/3", 0.0558], ["Ga", "2c", "1/3", "2/3", 0.25], ["C", "2a", 0, 0, 0], ["C", "4f", "1/3", "2/3", 0.6098]]}}, "notes_on_the_results": {"notes": ["Through its 3 C, Ta1 shares edges with 3 Ta, and corners with 9 Ta (Ta–C–Ta 93 to 178°). Through its 6 C, Ta2 shares edges with 12 Ta, and corners with 6 Ta (Ta–C–Ta 178 to 180°). That count leaves out Ga.", "The relaxed crystal is itself among the listed phases, one from our own calculations.", "No lower state came from starting with parallel spins."]}, "run_times": {"relaxation_and_ground_state": ["The learned potential PET-MAD, first guess at the structure, which DFT may not use (16 atoms): 14 s on 4 vCPUs (Intel Xeon).", "r²SCAN single point, 4 runs (16 atoms): from 12 s (242 k-points, light settings) to 24 s (64 k-points, spin-polarised) on 4 vCPUs, summing to 74 s.", "r²SCAN single point (16 atoms, 768 k-points): 8 s on 16 vCPUs (AMD EPYC).", "r²SCAN relaxation (16 atoms, 288 k-points, 5 steps): 9 s on 16 vCPUs (AMD EPYC).", "r²SCAN single point with band energies (16 atoms, 294 k-points, bands at 116 k-points): 11 s on 16 vCPUs (AMD EPYC).", "r²SCAN single point with density of states (16 atoms, 162 k-points, 1,296-point k-mesh for the density of states): 8 s on 16 vCPUs (AMD EPYC).", "r²SCAN+SOC single point with density of states (16 atoms, 162 k-points, 1,296-point k-mesh for the density of states): 23 s on 16 vCPUs (AMD EPYC).", "Together these used 22 vCPU-minutes."]}}